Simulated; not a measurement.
{"formula": "K3PO4", "space_group": "Pnma", "property": "band gap", "method": {"name": "HSE06, without phonons or spin–orbit coupling, but for the values that name the coupling", "program": "dft"}, "structure": {"cell": {"a": 11.17, "b": 8.066, "c": 5.95}, "sites": [["K", "4c", 0.0686, 0.25, 0.1349], ["K", "8d", 0.1438, 0.0079, 0.6955], ["P", "4c", 0.385, 0.25, 0.7837], ["O", "4c", 0.2675, 0.25, 0.9227], ["O", "4c", 0.4922, 0.25, 0.9506], ["O", "8d", 0.1096, 0.5922, 0.1359]], "relaxed_in": "r²SCAN", "starting_structure": "a calculated one from the Materials Project"}, "values": {"band_gap_eV": 5.82, "gap_type": "direct", "valence_top_at": "Γ", "conduction_bottom_at": "Γ", "least_direct_gap_eV": 5.82, "band_gap_with_spin_orbit_eV": 5.82}, "ground_state": {"method": "r²SCAN", "program": "dft", "energy_above_hull_meV_per_atom": 0, "band_gap_eV": 4.76, "magnetic_order": "none"}, "notes_on_the_results": {"notes": ["Spin–orbit coupling doesn't change the gap in r²SCAN on this structure, and so is taken not to change HSE06's."], "on_the_method": {"known_error": "In our tests on crystals other than halides to which it gave 4 to 6 eV, HSE06 missed 14 measured band gaps by 0.4 eV on average, nearly always too narrow, and 28 edges of absorption by as much, either way."}}, "run_times": {"this_property": ["HSE06 single point with band energies (32 atoms, 18 k-points, bands at 6 k-points): 50 s on 16 vCPUs (AMD EPYC).", "r²SCAN+SOC single point with band energies (32 atoms, 16 k-points, with a search for the band edges over many further k-points): 28 s on 16 vCPUs (AMD EPYC).", "Together these used 21 vCPU-minutes.", "Of these, the runs added for a study of the band edges with spin–orbit coupling (methods run: r²SCAN+SOC) used 7.5 vCPU-minutes.", "A calculation may also rest on runs that weren't added for it."]}}